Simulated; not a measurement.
{"formula": "Sn2PTe", "space_group": "R-3m", "property": "optical response and colour of a metal", "method": {"name": "r²SCAN+rVV10", "program": "dft", "known_error": "In our tests on 21 metals, its reflectance near 633 nm missed the measured one by 4 percentage points in the median, but by 19 to 28 in copper, TiN and AuAl₂, and in an earlier test by 38 in VN."}, "notes": ["The spectrum is that of independent particles, without local fields or spin–orbit coupling. The free electrons' damping isn't calculated, but taken as 0.1 eV. The transitions between bands are smeared by 0.1 eV, and their lifetimes, which would smooth peaks and dips, are left out.", "A reflectance is a flat surface's at normal incidence, and the colour is that of its mirror reflection in daylight. They and ε are means over polarisations. The film is free-standing and has that mean ε, and the sunlight is AM1.5G. The sphere is far smaller than the wavelength, and a value for a range is a mean over photon energy. The dip is the lowest clear local minimum from 390 to 750 nm, and its place is only rough.", "The lowest plasmon is taken as the first energy at which ε₁ rises through zero with an ε₂ under 2, or under 5 if that zero is sharp. The strongest peak of energy loss can lie far higher. Over 8 eV ε₁ often grazes zero, so the plasmon can be many eV wide, and another zero could have counted. Its energy hasn't been tested against measurement."], "structure": {"cell": {"a": 4.129, "c": 20.992}, "sites": [["Sn", "6c", 0, 0, 0.262], ["P", "3a", 0, 0, 0], ["Te", "3b", 0, 0, 0.5]], "relaxed_in": "r²SCAN+rVV10", "starting_structure": "a calculated one from the Open Quantum Materials Database"}, "values": {"unscreened_plasma_energy_of_free_electrons_eV": 6.21, "least_unscreened_plasma_energy_over_polarisations_eV": 5.54, "polarisation_of_plasmon_and_onset": "across c", "lowest_plasmon_eV": 15.74, "interband_onset_eV": null, "reflectance_percent": {"450 nm": 70, "550 nm": 72, "633 nm": 75, "650 nm": 74}, "permittivity_at_633_nm": {"ε1": -22, "ε2": 51}, "dip_in_reflectance": {"wavelength_nm": 490, "reflectance_percent": 69}, "interband_ε2": {"0.5 eV": 36, "0.75 eV": 7.5, "1 eV": 3.8, "1.25 eV": 15, "1.5 eV": 40, "2 eV": 45, "3 eV": 16, "5 eV": 4.3}, "plasmonic_quality_−ε1/ε2_at_633_nm": 0.43, "colour_CIELAB": {"L*": 88, "a*": 2, "b*": 2, "C*": 3}, "sunlight_absorbed_by_an_opaque_piece_percent": 32, "daylight_through_a_10_nm_film_percent": 11, "width_of_hyperbolic_range_eV": 0.02, "absorption_of_a_small_sphere_in_water_um2_per_um3": {"400 to 700 nm": 8.2, "700 to 1350 nm": 3.8}, "mean_interband_ε2_from_800_to_2500_nm": 16}, "ground_state": {"method": "r²SCAN+rVV10", "program": "dft", "energy_above_hull_meV_per_atom": 64, "magnetic_order": "none"}, "notes_on_the_results": {"notes": ["The free electrons' plasma energy is 6.21 eV (6.5 across c and 5.5 along c). The plasmon is given for light polarised across c, where the crystal conducts best. That polarisation's ε₁ first rises through zero at 1.11 eV, but with an ε₂ of 8.2 that is too damped to count as a plasmon. The lowest zero that is sharp, or has little loss, is the plasmon at 15.74 eV.", "Up to 8 eV, the mean ε₂ of the transitions between bands has a local peak of 68 at 1.8 eV. For light polarised across c, the ε₂ of the transitions between bands is already over 1 at 0.3 eV, the lowest energy that is looked at, so no onset is given. A clear window, in which it stays under 1 just above the plasmon, is looked for only where the plasmon lies under 5 eV.", "Between 0.5 and 5 eV, a small sphere of it in water absorbs with its most prominent peak at 1.08 eV, where its cross-section for each volume is 11 μm² per μm³ and ε is −3.5 + 7.5i for the polarisation that absorbs most. By 5 eV that cross-section has risen further, to 119. The sphere's plasmon needs ε₁ near −3.5 and a small ε₂.", "From 0.96 eV to 1.10 eV, ε₁ is negative for one polarisation and positive for another. But to count as hyperbolic it has to be larger in size than ε₂ in both, and no such range is 0.05 eV wide. Within that stretch it comes nearest at 1.04 eV, where ε is −8.9 + 6.9i across c and 11 + 9.9i along c."]}, "run_times": {"this_property": ["r²SCAN+rVV10 single point with independent-particle optics (4 atoms, 784 k-points, 55 bands, k·p interpolation between the k-points): 52 s on 4 vCPUs (AMD EPYC)."]}}